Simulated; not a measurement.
{"formula": "Rb4Ge(P2Se6)2", "space_group": "Pca2_1", "property": "relaxed structure and ground state", "method": {"name": "PBEsol", "program": "VASP 6.6.1", "in_general": "The crystal is relaxed with density functional theory in VASP, a plane-wave PAW code, using PBEsol, a GGA functional, with spin. DFT starts from a learned potential's guess (PET-MAD or PET-OMat) where that lies near the starting structure, and from the starting structure too where the guess goes far. A few collinear magnetic orders are tried wherever a moment survives, and the relaxation keeps the starting symmetry unless such an order lowers it. All this is at 0 K, for perfectly ordered crystals, without zero-point energy, spin–orbit coupling, a Hubbard U or long-range dispersion forces. VASP gives the energies, forces and stresses, and our own optimiser moves the atoms and the cell, with the stress corrected for the finite cutoff."}, "values": {"volume_Å3_per_atom": 29.76, "density_g_per_cm3": 3.95, "formation_energy_eV_per_atom": -0.531, "band_gap_eV": 1.35, "least_direct_gap_eV": 1.38, "magnetic_order": "none"}, "structure": {"cell": {"a": 14.419, "b": 7.178, "c": 24.154}, "sites": [["Rb", "4a", 0.0331, 0.2107, 0], ["Rb", "4a", 0.1222, 0.3162, 0.4001], ["Rb", "4a", 0.16, 0.7149, 0.1246], ["Rb", "4a", 0.1847, 0.6796, 0.7751], ["Ge", "4a", 0.082, 0.1458, 0.6933], ["P", "4a", 0.0427, 0.7587, 0.3071], ["P", "4a", 0.1012, 0.1852, 0.8427], ["P", "4a", 0.1053, 0.3662, 0.5633], ["P", "4a", 0.2086, 0.132, 0.5774], ["Se", "4a", 0.0122, 0.7321, 0.0164], ["Se", "4a", 0.0516, 0.9802, 0.2383], ["Se", "4a", 0.0492, 0.4862, 0.2689], ["Se", "4a", 0.0603, 0.4474, 0.6523], ["Se", "4a", 0.0993, 0.9211, 0.8841], ["Se", "4a", 0.1145, 0.9177, 0.6239], ["Se", "4a", 0.1386, 0.428, 0.89], ["Se", "4a", 0.1431, 0.8207, 0.3697], ["Se", "4a", 0.1857, 0.2231, 0.1347], ["Se", "4a", 0.1797, 0.6021, 0.5288], ["Se", "4a", 0.1965, 0.1832, 0.764], ["Se", "4a", 0.2492, 0.019, 0.4989]], "relaxed_in": "PBEsol", "starting_structure": "a measured one from the Crystallography Open Database", "before_relaxation": {"space_group": "Pca2_1", "cell": {"a": 14.188, "b": 7.357, "c": 24.291}, "sites": [["Rb", "4a", 0.0294, 0.2111, 0], ["Rb", "4a", 0.1237, 0.3074, 0.3995], ["Rb", "4a", 0.1662, 0.6952, 0.1264], ["Rb", "4a", 0.1766, 0.6883, 0.7736], ["Ge", "4a", 0.08, 0.1574, 0.6939], ["P", "4a", 0.0488, 0.7488, 0.3057], ["P", "4a", 0.096, 0.1982, 0.841], ["P", "4a", 0.108, 0.3542, 0.5614], ["P", "4a", 0.2109, 0.1284, 0.5774], ["Se", "4a", 0.0144, 0.7388, 0.0187], ["Se", "4a", 0.0558, 0.9624, 0.2372], ["Se", "4a", 0.0603, 0.4869, 0.2678], ["Se", "4a", 0.0669, 0.4436, 0.649], ["Se", "4a", 0.0948, 0.941, 0.881], ["Se", "4a", 0.1139, 0.9334, 0.6271], ["Se", "4a", 0.1322, 0.4314, 0.8887], ["Se", "4a", 0.1488, 0.8162, 0.3677], ["Se", "4a", 0.1784, 0.2152, 0.1311], ["Se", "4a", 0.1843, 0.5721, 0.5247], ["Se", "4a", 0.1934, 0.1947, 0.7644], ["Se", "4a", 0.2451, 0.0124, 0.5003]]}}, "measured": ["The calculation began from the structure of COD 4119042 (Morris et al., Journal of the American Chemical Society, 2012, doi:10.1021/ja309386e)."], "notes_on_the_results": {"notes": ["Relaxed Rb₄Ge(P₂Se₆)₂: space group Pca2_1, 84 atoms in the primitive cell, 29.76 Å³ per atom, 3.95 g/cm³", "Neighbours: Rb1 has 9 Se at 3.42 to 4.05 Å [1 more Se at 4.39 Å]. Rb2 has 10 Se at 3.43 to 4.31 Å [1 more Se at 4.70 Å]. Rb3 has 9 Se at 3.37 to 4.17 Å and 1 Ge at 3.99 Å [1 more Se at 4.52 Å]. Rb4 has 10 Se at 3.38 to 4.29 Å, 1 Ge at 4.16 Å and 1 Rb at 4.28 Å [1 more Se at 4.46 Å]. Ge has 4 Se (3 at 2.39 and 1 at 2.40 Å) [GeSe₄ tetrahedron, angles 103 to 116°]. P1, P2, P3 and P4 have 3 Se at 2.14 to 2.34 Å and 1 P at 2.27 to 2.28 Å. Se1 and Se8 have 1 P at 2.14 to 2.16 Å and 4 Rb at 3.37 to 4.05 Å. Se2 has 1 P at 2.30 Å, 1 Ge at 2.39 Å (P–Se–Ge 91°) and 2 Rb at 3.69 and 4.29 Å. Se3 has 1 P at 2.16 Å and 4 Rb (2 at 3.56 to 3.58 and 2 at 4.08 to 4.17 Å). Se4 and Se11 have 1 P at 2.32 to 2.34 Å, 1 Ge at 2.39 to 2.40 Å (P–Se–Ge 97 to 100°) and 2 Rb at 3.45 to 3.85 Å. Se5, Se9 and Se10 have 1 P at 2.14 to 2.17 Å and 3 Rb at 3.37 to 3.93 Å. Se6 has 1 P at 2.34 Å, 1 Ge at 2.39 Å (P–Se–Ge 90°) and 3 Rb (1 at 3.56, 1 at 3.79 and 1 at 4.16 Å). Se7 has 1 P at 2.15 Å and 4 Rb (3 at 3.38 to 3.55 and 1 at 4.19 Å). Se12 has 1 P at 2.14 Å and 2 Rb at 3.43 and 3.69 Å. The shortest Rb–P distance is 3.72 Å.", "DFT ends in this structure both from the starting structure and from a learned potential's guess.", "Formation energy: −0.531 eV per atom, from bcc Rb (space group Im-3m), Ge (space group Fd-3m), black P (space group Cmce; measured enthalpies usually start from red P or else from white P, which lies higher) and trigonal Se (space group P3_121).", "Magnetism: no moments survive from a start with parallel spins.", "Band gap (PBEsol): 1.35 eV, indirect, from Γ to a point near k = (0, 0.2, 0). At their nearest, the two edges' k-points lie 0.18 Å⁻¹ apart. The least direct gap is 1.38 eV, at a point near k = (0, 0.17, 0). Here k is in the reciprocal axes of the conventional cell."]}, "run_times": {"this_calculation": ["The learned potential PET-MAD, first guess at the structure, which DFT may not use (84 atoms): 20 s on 4 vCPUs (AMD EPYC).", "VASP, PBEsol single point, 3 runs (84 atoms): from 18 min (4 k-points, spin-polarised, light settings) to 48 min (12 k-points) on 32 vCPUs (Intel Xeon), summing to 89 min.", "The learned potential PET-OMat, finite-difference Hessian to precondition DFT's relaxation, 2 runs (84 atoms): 25 to 31 s each on 4 vCPUs (AMD EPYC).", "VASP, PBEsol relaxation, 2 runs (84 atoms, 4 k-points): 2.1 h (6 steps) and 3.4 h (5 steps) on 32 vCPUs.", "VASP, PBEsol single point with band energies (84 atoms, 6 k-points, bands at 96 k-points): 3.5 h on 32 vCPUs (Intel Xeon).", "Together these used 338 vCPU-hours."]}}